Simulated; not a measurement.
{"formula": "K2BaSbF", "space_group": "P4/mmm", "property": "spin–orbit splittings at the band edges", "method": {"name": "r²SCAN with spin–orbit coupling", "program": "dft", "known_error": "In our tests on 11 semiconductors with no atom heavier than tellurium, r²SCAN's split-off energies were typically 5% under the measured ones (in Carrier and Wei, arXiv:cond-mat/0403409), while its gaps are usually too narrow, and its spin splittings have had only one test against measurement (Sakano et al., arXiv:1205.3005)."}, "notes": ["The bands, and so the gap, were made self-consistent with spin–orbit coupling, with no atom moved.", "The crystal has an inversion, which with time reversal keeps every level twofold, so no band's spins are split.", "The remaining notes are on the crystal's structure and ground state.", "Without spin–orbit coupling, a narrow gap in r²SCAN+rVV10 of a compound of Sb, Te, Hg or Tl can be too wide as well as too narrow.", "With spin–orbit coupling a gap in r²SCAN+rVV10 is usually too narrow, so it needn't be nearer the real one than the gap without."], "values": {"r²SCAN_gap_without_the_coupling_eV": 0.94, "r²SCAN_gap_with_the_coupling_eV": 0.74, "valence_top_at": "Γ", "conduction_bottom_at": "Γ", "valence_spin_splitting_meV": 0, "valence_spin_splitting_coefficient_α_eV_Å": 0, "conduction_spin_splitting_meV": 0, "conduction_spin_splitting_coefficient_α_eV_Å": 0}, "structure": {"cell": {"a": 5.177, "c": 5.556}, "sites": [["K", "2e", 0, 0.5, 0.5], ["Ba", "1a", 0, 0, 0], ["Sb", "1c", 0.5, 0.5, 0], ["F", "1b", 0, 0, 0.5]], "relaxed_in": "r²SCAN+rVV10", "starting_structure": "a calculated one from the Alexandria database"}, "ground_state": {"method": "r²SCAN+rVV10", "program": "dft", "energy_above_hull_meV_per_atom": 0, "magnetic_order": "none"}, "notes_on_the_results": {"notes": ["Without the coupling, the valence edge at Γ has three levels within 283 meV. With it, the second pair of levels there lies 230 meV lower than the first, and the third 665 meV lower. The closest fit to one threefold level has a split-off energy of 495 meV. That doesn't count as a value, since the fit misses one of the levels by 43 meV.", "Without the coupling, the conduction edge isn't a threefold level that lies clear of the other bands, so it gets no split-off energy."]}, "run_times": {"this_property": ["r²SCAN single point, 2 runs (5 atoms): 7 s (64 k-points) and 7 s (250 k-points) on 4 vCPUs (Intel Xeon).", "r²SCAN single point with band energies, 2 runs (5 atoms, 150 k-points): 6 s (bands at 3 k-points) and 9 s (bands at 90 k-points) on 4 vCPUs (Intel Xeon).", "r²SCAN+SOC single point with band energies (5 atoms, 96 k-points, with a search for the band edges over many further k-points): 7 s on 16 vCPUs (Intel Xeon).", "Together these used 3.8 vCPU-minutes."]}}